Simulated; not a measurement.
{"fragment": "CH3", "formula": "CH3", "covered_by": "Si*, 20 in the cell, or 12.7 a nm²", "face": "IrSi(011)", "about": "Part of a network of reactions for the thermal atomic layer deposition of IrSi on itself. The slab was cut from the crystal at rev-vdW-DF2's lattice (a = 5.556, b = 3.295, c = 6.265 Å), and is 7.4 Å thick, with its lowest 50% of atoms held and Si outermost. In rev-vdW-DF2 it had the lowest surface energy, by only 1 to 3%, of 38 endings of 9 low-index faces that aren't polar, each in its smallest cell, at chemical potentials midway between those of the film's equilibria with its two neighbouring solids. In rev-vdW-DF2's tests of this slab with Cl, CO and an adatom, a finer k-mesh than the energies' moved an energy of adsorption by up to 0.03 eV (1.6%), and more held layers by 0.07 eV (4.1%), where the percentages are of those energies' mean size.", "method": "Plane-wave PAW DFT in our DFT code. rev-vdW-DF2 made the structures and vibrations, from starts that learned potentials proposed, and r²SCAN+rVV10, optB88-vdW and RPBE are single points on those structures. optB88-vdW is close kin to rev-vdW-DF2, so their agreement shows little. RPBE has no dispersion, so it binds large fragments too weakly, to the slab and to each other. A star marks what is adsorbed. Energies are electronic, with no zero-point energy unless they say so. PET-MAD ran with D3 dispersion. The slab is Ir48Si48, with its lowest 48 atoms held, in a cell of 1.57 nm² by 25 Å, with a dipole correction. Its k-mesh is 2×2 shifted for structures and 2×2 shifted for energies, which are extrapolated from a Gaussian smearing of 0.2 eV. Each energy had a search for lower electronic states. rev-vdW-DF2's also tested for a magnet, and the other methods have spin only where it found one. In a bond or a structure the slab's atoms are marked (s) and the layer's (l), and z is from the slab's highest atom under the layer alone. Atoms count as bonded within 1.22 times the sum of their covalent radii plus 0.1 Å, and hollows of different stacking aren't told apart. Wavenumbers are with the slab held still, so by the reduced mass the stretch of a bond to one of its atoms is too low, by up to about half where that atom is much the lighter. The layer is held still too, so the stretch of a heavy atom's bond to one of its light atoms can be several times too low. The layer serves as the surface. Its atoms stay near their places in the lowest arrangement found in which all touch the slab, and none of the slab's moves by over about 1.8 Å. Each energy is taken against that layer alone. Whatever the equation names is added to the whole layer. Whether such a layer would form, or last at a process's temperature, isn't tested here.", "the_layer_alone_in_rev-vdW-DF2": {"copies_by_their_bonds": {"Si to 1 Ir and 1 Si": 9, "Si to 2 Ir and 1 Si": 8, "Si to 1 Si": 3}, "contacts_of_bonding_length_between_copies": {"Si–Si": 27}}, "known_errors": ["Against 9 binding energies of H, O and small molecules on Ru, Rh and Ir, derived from measurements, the mean absolute error was 0.33 eV (29% of the mean size) in rev-vdW-DF2, 0.49 (43%) in r²SCAN+rVV10, 0.33 (29%) in optB88-vdW and 0.29 (25%) in RPBE. In rev-vdW-DF2, all of them were too strong. RPBE's error is mostly that of NH₃ and two alkanes, which it binds too weakly or not at all. In rev-vdW-DF2, 7 differences between them of over 0.2 eV (0.61 on average) were 25% off, and 100% had the right sign. So rev-vdW-DF2 missed our pass mark (0.2 eV and 25%, with differences under 50% off and 85% right in sign). Trends between faces are barely tested. No measured case had a halogen, a precursor or a large ligand, or was on Mo or a compound.", "That check is of clean faces. Among spectators only two values were checked, water's binding among O on Ru and CO's barrier to burning among O on Rh (with 0.44 of a layer, against the measured 0.5), and the mean absolute error was 0.18 eV (20% of the mean size) in rev-vdW-DF2, 0.33 (37%) in r²SCAN+rVV10, 0.18 (21%) in optB88-vdW and 0.27 (30%) in RPBE. These are too few for a pass.", "A lower arrangement may exist. A fragment that is no step's reactant has seldom had such a start.", "Of 161 random states and tops on covered faces, a search twice as long from another seed found one lower by over 0.1 eV for 29 (18%), by 1.12 eV at most, and only a higher one for 25. It found one for 1 of the 2 that had none.", "In 14 random cases with no spin in the narrower cells, VASP's r²SCAN+rVV10 gave the saddles' heights over their two ends within 0.008 eV of this program's on average (1.0% of their mean size), and 0.04 eV at worst."], "search": "The learned potential PET-MAD relaxed 32 starts, and then 16 changes to the lowest. Another learned potential relaxed the lowest again, with more starts. DFT relaxed 4 of the proposed structures.", "reaction": "CH3(g) → CH3*", "its_energy_eV": {"covered": {"rev-vdW-DF2": -2.8, "r²SCAN+rVV10": -2.78, "optB88-vdW": -2.79, "RPBE": -2.42, "range": "0.38 eV, 14% of their mean size (0.02 eV without RPBE)", "signs": "agree"}, "clean": {"rev-vdW-DF2": -2.7, "r²SCAN+rVV10": -2.71, "optB88-vdW": -2.66, "RPBE": -2.3}}, "rise_from_the_clean_face_eV": {"rev-vdW-DF2": -0.09, "r²SCAN+rVV10": -0.07, "optB88-vdW": -0.14, "RPBE": -0.12, "range": "0.07 eV, 67% of their mean size (0.07 eV without RPBE)", "signs": "agree"}, "in_rev-vdW-DF2": {"bonded": "C to 1 Si", "bonded_on_the_clean_face": "C to 1 Si", "bonds_to_the_slab_Å": {"C1–Si(l)": [1.89]}, "own_bonds_Å": {"C1–H2": 1.1, "C1–H3": 1.1, "C1–H4": 1.1}, "bader_charge_e": -0.61, "bader_charges_e": {"C1": -0.69, "H2": 0.03, "H3": 0.02, "H4": 0.02}, "work_function_eV": {"the_layer_alone": 4.72, "with_it": 4.58}, "structure_Å": "C1 0.00 0.00 4.03; H2 0.74 0.58 4.60; H3 -1.01 0.37 4.26; H4 0.06 -1.06 4.34; Si(l) 0.33 0.18 2.18"}, "run_times": ["a search for a fragment's layers with the learned potential PET-MAD (132 atoms): 5,184 s on 16 vCPUs (AMD EPYC).", "anneals by molecular dynamics, and relaxations with a learned potential, and not DFT (116 atoms): 118 s on one shared H100.", "relaxations with a learned potential, and not DFT, 2 runs (116 to 120 atoms): 1 to 17 s each on one shared H100.", "rev-vdW-DF2 relaxation of a slab in our DFT code, 9 runs (116 to 120 atoms): 138 to 452 s each on 16 vCPUs (AMD EPYC, Intel Xeon).", "rev-vdW-DF2 single point on a slab in our DFT code, with a search for lower electronic states, 4 runs (116 to 120 atoms): 41 to 381 s each on 16 vCPUs (AMD EPYC).", "a search for a fragment's poses with the learned potential PET-MAD (120 atoms): 267 s on 16 vCPUs (Intel Xeon).", "r²SCAN+rVV10 single point on a slab in our DFT code, with a search for lower electronic states, 2 runs (116 to 120 atoms): 178 to 193 s each on 16 vCPUs (AMD EPYC).", "optB88-vdW single point on a slab in our DFT code, with a search for lower electronic states, 2 runs (116 to 120 atoms): 58 to 63 s each on 16 vCPUs (Intel Xeon).", "RPBE single point on a slab in our DFT code, with a search for lower electronic states, 2 runs (116 to 120 atoms): 34 to 65 s each on 16 vCPUs (AMD EPYC, Intel Xeon).", "rev-vdW-DF2 force constants of an adsorbate by finite differences in our DFT code (120 atoms): 597 s on 16 vCPUs (AMD EPYC)."]}